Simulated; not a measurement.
{"formula": "Ta2Ru6B", "space_group": "Fm-3m", "property": "plasma frequency and Fermi velocity", "method": {"name": "r²SCAN", "program": "The DFT code and BoltzTraP2 26.3.1", "known_error": "In our tests on 28 metals, its plasma frequencies missed the measured ones by 13% in the median and were mostly too high, most of all in the magnets Fe and FeSn, at 1.7 and 2.6 times the measured."}, "notes": ["BoltzTraP2 interpolated the bands from 72 irreducible k-points. The sums over the Fermi surface are at 300 K, without spin–orbit coupling. The plasma frequency is Drude's, unscreened. All electrons are taken to have one mean free path λ, which isn't calculated. Correlations that make electrons heavier are left out."], "values": {"plasma_frequency_eV": 4.68, "rms_fermi_velocity_1e5_m_per_s": 4.3, "resistivity_times_mean_free_path_1e-16_ohm_m2": 10.7}, "structure": {"cell": {"a": 7.897}, "sites": [["Ta", "8c", 0.25, 0.25, 0.25], ["Ru", "24e", 0.2595, 0, 0], ["B", "4a", 0, 0, 0]], "relaxed_in": "r²SCAN", "starting_structure": "a calculated one from the Open Quantum Materials Database"}, "ground_state": {"method": "r²SCAN", "program": "dft", "energy_above_hull_meV_per_atom": 13, "magnetic_order": "none"}, "notes_on_the_results": {"notes": ["On their own k-mesh, these sums have 0.62 states per eV and atom at the Fermi level."]}, "run_times": {"this_property": ["r²SCAN single point with band energies, 2 runs (9 atoms, 7×7×7 k-mesh): 10 s (bands at 35 k-points) and 13 s (bands at 72 k-points) on 4 vCPUs (AMD EPYC).", "r²SCAN single point with band energies (9 atoms, 7×7×7 k-mesh, bands at 320 k-points): 10 s on 16 vCPUs (AMD EPYC).", "BoltzTraP2, band interpolation and Boltzmann transport, 2 runs (9 atoms, 10 bands): 12 s (35 irreducible k-points) and 15 s (72 irreducible k-points) on 4 vCPUs (AMD EPYC).", "Together these used 6.0 vCPU-minutes."]}}